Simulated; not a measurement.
{"formula": "CsRbBe2As2", "space_group": "Cm", "property": "refractive index and optical absorption", "method": {"name": "r²SCAN+rVV10 by independent particles, moved to HSE06's gap, without excitons, local fields, phonons or spin–orbit coupling", "program": "dft", "known_error": "In our tests on 54 crystals with direct gaps over 1.2 eV, it missed the refractive index measured below the gap by 3% on average, while Abbe numbers were about a quarter too high, and absorption near the edge was often only half the measured."}, "notes": ["The onsets share the error of HSE06's gap. In our tests on 150 semiconductors to which it gave 1 to 4 eV, HSE06 missed the measured gap by 0.3 eV on average, and was up to about 1 eV too narrow in ionic ones.", "The remaining notes are on the crystal's structure and ground state.", "The gap in r²SCAN+rVV10 is typically 20 to 30% too narrow, by our tests."], "structure": {"cell": {"a": 13.736, "b": 3.85, "c": 6.463, "beta": 106.12}, "sites": [["Cs", "2a", 0, 0, 0], ["Rb", "2a", 0.1801, 0, 0.6195], ["Be", "2a", 0.3067, 0, 0.2298], ["Be", "2a", 0.8741, 0, 0.3879], ["As", "2a", 0.4491, 0, 0.5029], ["As", "2a", 0.7323, 0, 0.1129]], "relaxed_in": "r²SCAN+rVV10", "starting_structure": "a calculated one from the Open Quantum Materials Database"}, "values": {"refractive_index_at_long_wavelengths": 2.41, "electronic_permittivity": 5.82, "refractive_index_at_589_nm": 2.69, "refractive_index_at_589_nm_by_polarisation": {"at 30° from c": 2.27, "at 46° from a": 2.78, "along b": 2.99}, "birefringence_at_long_wavelengths": 0.452, "birefringence_at_589_nm": 0.719, "abbe_number": null, "onset_of_direct_absorption_at_1_per_μm_eV": 2.7, "onset_above_band_gap_eV": 0.46, "onset_of_direct_absorption_at_10_per_μm_eV": 2.83, "direct_absorption_at_589_nm_per_μm": 0, "efficiency_of_an_ideal_solar_cell_0.5_μm_thick_by_direct_absorption_percent": 11.3}, "ground_state": {"method": "r²SCAN+rVV10", "program": "dft", "energy_above_hull_meV_per_atom": 6, "magnetic_order": "none"}, "notes_on_the_results": {"notes": ["Every transition is moved up by 0.31 eV, which makes the least direct gap 2.24 eV, as in HSE06. That is also its band gap.", "The transition across r²SCAN+rVV10's least direct gap, at Γ, is weak: its Kane energy 2|p|²/m is 0.52 eV, as a mean over polarisations. The first transition at that point whose mean Kane energy is 1 eV or more lies 0.44 eV higher.", "Direct absorption that is under 1 per μm, but can still matter in a thick piece, begins at the least direct gap of 2.24 eV.", "Some polarisation reaches 1 per μm at 2.31 eV, and at 2.85 eV all of them do, a spread of 0.54 eV. The first polarisation lies along b and the last at 24° from c, 90° apart. In between, the strongest absorption falls back to 1.6 per μm, at 2.70 eV.", "Up to 9 eV, the mean ε₂, smoothed by 0.1 eV, has peaks of 6.0 at 3.5 eV and 8.0 at 5.4 eV.", "The mean index rises by 0.3354 from 656 to 486 nm, for an Abbe number of 5.1, which doesn't count, since the crystal absorbs at or near those wavelengths.", "Sunlight (AM1.5G) offers 10.0 mA/cm² above the band gap of 2.24 eV, of which a film 500 nm thick on a mirror, with no reflection at its front, absorbs 6.4. With only the radiative loss of a perfect absorber with that gap, a film's efficiency would be 11.3%."]}, "run_times": {"this_property": ["HSE06 single point with band energies (6 atoms, 72 k-points, bands at 5 k-points): 16 s on 16 vCPUs (Intel Xeon).", "r²SCAN+rVV10 single point with independent-particle optics (6 atoms, 120 k-points, 60-point k-mesh for the optics, 56 bands, k·p interpolation between the k-points): 42 s on 4 vCPUs (Intel Xeon).", "r²SCAN+rVV10 single point with independent-particle optics (6 atoms, 120 k-points, 1 k-point for the optics, 12 empty bands): 33 s on 4 vCPUs (Intel Xeon).", "Together these used 9.3 vCPU-minutes."]}}